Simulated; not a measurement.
{"formula": "Ir2ZnIn", "space_group": "P4/mmm", "property": "relaxed structure and formation energy", "method": {"name": "r²SCAN", "program": "our DFT code", "known_error": "On alloys and other crystals with few anions or none in our tests, it missed measured formation enthalpies by 0.05 eV per atom and volumes by 1.5% on average. Its competing phases and elements may have used any of our builds. Put on one zero, their energies agreed within 0.13 meV per atom in nine of ten, but about one magnetic run in fifty ended in another state."}, "notes": ["A learned potential took the relaxation's first steps, and DFT finished it. No distortion of lower symmetry was looked for, except any that an order of spins or orbitals brings, so the crystal may be unstable against one.", "The values with spin–orbit coupling rest on a further run, with no atom moved. All the others leave it out. In our tests on six compounds, our DFT code and VASP differed by 0.01 eV per atom on average in the coupling's effect on the formation energy.", "The hull is built from a list of measured and predicted phases of these elements, in the same method. Most of those were relaxed by a learned potential and then loosely by DFT, which in a few left the potential's cell as it was.", "In our tests the cohesive energies of 22 transition metals missed by 0.4 eV per atom on average, and a compound carries its elements' errors in proportion.", "The states at the Fermi level are averaged over about 0.1 eV.", "The formation energy is relative to fcc Ir, hcp Zn and tetragonal In."], "values": {"formation_energy_eV_per_atom": -0.186, "energy_above_hull_meV_per_atom": 51, "cohesive_energy_eV_per_atom": 4.72, "band_gap_eV": 0.0, "states_at_fermi_level_per_eV_per_atom": 0.24, "unenhanced_sommerfeld_coefficient_mJ_per_K2_per_mol_of_atoms": 0.58, "density_g_per_cm3": 15.52, "volume_Å3_per_atom": 15.1, "magnetic_order": "none", "formation_energy_with_spin_orbit_eV_per_atom": -0.16, "band_gap_with_spin_orbit_eV": 0.0, "states_at_fermi_level_with_spin_orbit_per_eV_per_atom": 0.26, "dimensions_of_bonding": 3, "is_polar": false, "nearest_neighbours_Å": {"Ir–Zn": 2.63, "Ir–In": 2.76}, "neighbours": {"Ir": "4 Zn at 2.63 Å, 4 In at 2.76 Å and 5 Ir (1 at 2.88 and 4 at 3.12 Å)", "Zn": "8 Ir at 2.63 Å, 2 In at 3.11 Å and 4 Zn at 3.12 Å", "In": "8 Ir at 2.76 Å, 2 Zn at 3.11 Å and 4 In at 3.12 Å"}, "lowest_mixture_of_other_formulas": [{"formula": "Ir2ZnIn2", "space_group": "Immm", "share_of_atoms": 0.625, "formation_energy_eV_per_atom": -0.282, "structure_is_from": "Alexandria"}, {"formula": "Ir3Zn", "space_group": "Imm2", "share_of_atoms": 0.25, "formation_energy_eV_per_atom": -0.122, "structure_is_from": "OQMD"}, {"formula": "IrZn", "space_group": "C2/m", "share_of_atoms": 0.125, "formation_energy_eV_per_atom": -0.24, "structure_is_from": "OQMD"}], "energy_above_that_mixture_meV_per_atom": 51}, "structure": {"cell": {"a": 3.117, "c": 6.219}, "sites": [["Ir", "2g", 0, 0, 0.2317], ["Zn", "1c", 0.5, 0.5, 0], ["In", "1d", 0.5, 0.5, 0.5]], "relaxed_in": "r²SCAN", "before_relaxation": {"source": "a calculated one from the Alexandria database", "space_group": "P4/mmm", "cell": {"a": 3.15, "c": 6.282}, "sites": [["Ir", "2g", 0, 0, 0.2324], ["Zn", "1c", 0.5, 0.5, 0], ["In", "1d", 0.5, 0.5, 0.5]]}}, "notes_on_the_results": {"notes": ["Another structure of this formula, one built by analogy with a form of Rh₂ZnIn, in space group Fm-3m, lies 14 meV per atom above the crystal.", "No lower state came from starting with parallel spins."]}, "run_times": {"relaxation_and_ground_state": ["The learned potential PET-MAD, first guess at the structure, which DFT may not use (4 atoms): 11 s on 4 vCPUs (Intel Xeon).", "Our DFT code, r²SCAN single point, 4 runs (4 atoms): from 5 s (512 k-points, light settings) to 8 s (512 k-points, spin-polarised, light settings) on 4 vCPUs (AMD EPYC), summing to 26 s.", "Our DFT code, r²SCAN relaxation (4 atoms, 576 k-points, 4 steps): 10 s on 4 vCPUs (AMD EPYC).", "Our DFT code, r²SCAN relaxation (4 atoms, 3,388 k-points, 4 steps): 5 s on 16 vCPUs (AMD EPYC).", "Our DFT code, r²SCAN single point with band energies (4 atoms, 810 k-points, bands at 325 k-points): 13 s on 4 vCPUs (AMD EPYC).", "Our DFT code, r²SCAN single point with density of states (4 atoms, 2,250 k-points): 15 s on 4 vCPUs (AMD EPYC).", "Our DFT code, r²SCAN+SOC single point with density of states (4 atoms, 2,250 k-points): 15 s on 16 vCPUs (AMD EPYC).", "Together these used 10 vCPU-minutes."]}}